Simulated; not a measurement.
{"molecule": "Mn(CO)4", "what": "The cross section and rate for the ionisation of tetracarbonylmanganese by electrons, with its polarisability, in the gas", "formula": "C4MnO4", "ligands": {"CO": "carbonyl"}, "about": "Each species is calculated as one molecule in vacuum, in its lowest form found. Molecules are chosen to fill series, and some have never been made.", "series": ["The ions of M(CO)4, in the gas", "The ions of Mn(CO)ₙ, in the gas"], "method": {"structure": "The lowest form found of the neutral, a doublet, from starts that the learned potential OrbMol-v2 proposed. It was relaxed in ωB97X-D3(BJ), in PySCF.", "cross_section": "The binary-encounter-Bethe (BEB) model of Kim and Rudd (Phys. Rev. A 50, 3954), a formula with no fitted constant, on the binding and kinetic energies of Hartree–Fock orbitals from PySCF 2.15.1. Those are in def2-TZVP. The level with the largest share (96%) of the orbital that ωB97X-D3(BJ)'s ion lacks is moved to ωB97M-V's vertical ionisation energy, as is any that lies above that, and the others keep Hartree–Fock's energies, which are often too deep. The rates depend strongly on those levels, so they're rougher than the peak. It's the total over all the ions that a collision gives, but leaves out excitation followed by autoionisation. Orbitals of like energies are listed together. Atoms beyond Ne have that basis uncontracted, and SBKJC core potentials, after Huo and Kim (Chem. Phys. Lett. 319, 576). Ionisation from those cores is left out.", "on_G₀W₀'s_levels": "The same sum, on ωB97X-D3(BJ)'s orbitals in that basis, with their binding energies from PySCF's G₀W₀ (density-fitted, by analytic continuation), and with no level moved. Each estimates a band of the photoelectron spectrum, without spin–orbit coupling, though beyond about 20 eV a real band often breaks up into satellites. Levels that DFT puts deeper than 40 eV only keep DFT's energies, and are marked so. A level's make-up is Löwdin's, in the free atoms' orbitals. Each spin has levels of its own, which only roughly stand for the ion's multiplets.", "dipole_and_polarisability": "ωB97M-V without its VV10 term, in PySCF, with all electrons in x2c-TZVPPall and diffuse functions. The polarisability is the electronic part alone, from the dipole in small static fields."}, "checks_against_measurements": ["On 1 measured peak cross section of a transition metal's compound, BEB on Hartree–Fock's levels is off by 0.30 Å² (2.0%), but that is too few to judge. BEB on G₀W₀'s levels is off by 9.7%.", "The rates, and the cross sections away from the peak, aren't checked.", "On 23 measured first photoelectron bands of transition metals' compounds (mostly closed shells), G₀W₀ is off by a mean of 0.25 eV (2.6%) and at most 0.7 eV, which passes the limit of 5% that was set beforehand. Their deeper levels aren't checked.", "On 16 measured polarisabilities (of hydrides, halides, three metallocenes and OsO4), ωB97M-V is off by a mean of 0.31 Å³ (3.6%), which passes the limit of 6% that was set beforehand, as do its trends. It had no case like this one, so this counts as unchecked."], "doubts": ["Some of these results are doubtful; see the notes after them."], "vertical_ionisation_energy_eV": {"ωB97M-V": 7.14, "PBE0-D3(BJ)": 7.46, "r²SCAN-D4": 7.92, "B2GP-PLYP-D3(BJ)": 7.89, "CCSD(T)": 7.51}, "Hartree–Fock_orbitals_[binding_eV,kinetic_eV,electrons]": [[7.1, 83.0, 2, "moved to the ionisation energy"], [7.5, 58.2, 1], [13.2, 147.7, 1], [13.5, 154.2, 2], [14.4, 143.8, 1], [16.0, 53.2, 2], [16.7, 55.2, 6], [17.0, 50.8, 1], [17.2, 57.0, 2], [17.4, 48.9, 2], [17.7, 58.2, 3], [18.0, 52.8, 5], [18.4, 50.5, 1], [19.4, 62.3, 1], [19.5, 53.5, 1], [21.7, 70.9, 4], [22.1, 69.3, 2], [22.5, 59.8, 1], [23.1, 57.0, 1], [41.1, 77.7, 8], [62.2, 92.4, 1], [63.9, 91.6, 2], [71.0, 94.0, 3], [101.6, 50.5, 1], [108.1, 51.1, 1], [309.4, 436.1, 8], [562.0, 794.4, 8]], "BEB_cross_section_Å²": {"8 eV": 0.163, "10 eV": 0.633, "12 eV": 1.05, "15 eV": 1.62, "20 eV": 3.25, "30 eV": 7.34, "50 eV": 11.5, "70 eV": 13.1, "100 eV": 13.6, "200 eV": 12.0, "500 eV": 7.68, "1000 eV": 4.84}, "its_peak": {"eV": 99, "Å²": 13.6}, "BEB_rate_coefficient_for_Maxwellian_electrons_m³_per_s": {"kT = 2 eV": {"value": 6.3e-16, "with_the_methods'_highest_and_lowest_ionisation_energies": [4.1e-16, 6.3e-16]}, "kT = 3 eV": {"value": 3.1e-15, "with_the_methods'_highest_and_lowest_ionisation_energies": [2.4e-15, 3.1e-15]}, "kT = 5 eV": {"value": 1.5e-14, "with_the_methods'_highest_and_lowest_ionisation_energies": [1.3e-14, 1.5e-14]}, "kT = 10 eV": {"value": 7.7e-14, "with_the_methods'_highest_and_lowest_ionisation_energies": [7.1e-14, 7.7e-14]}}, "on_G₀W₀'s_levels": {"G₀W₀_levels_[binding_eV,kinetic_eV,electrons,make-up]": [[7.1, 118.5, 2, "76% Mn 3d"], [7.7, 133.9, 3, "83% Mn 3d"], [8.1, 97.5, 1, "59% Mn 3d, 25% O 2p"], [8.7, 115.1, 1, "69% Mn 3d, 22% O 2p"], [14.2, 54.2, 4, "38% C 2s, 30% O 2p"], [14.6, 65.4, 1, "32% C 2s, 29% Mn 3d"], [14.7, 68.0, 1, "31% Mn 3d, 29% C 2s"], [15.7, 55.5, 6, "70% O 2p, 28% C 2p"], [16.0, 53.0, 8, "63% O 2p, 32% C 2p"], [16.3, 50.8, 2, "56% O 2p, 36% C 2p"], [16.6, 57.7, 2, "46% O 2p, 20% C 2p"], [18.9, 71.2, 6, "56% O 2p, 20% O 2s"], [19.4, 56.9, 2, "31% C 2s, 28% O 2p"], [34.8, 78.9, 8, "57% O 2s"], [55.5, 92.9, 1, "100% Mn 3p", "DFT's"], [57.2, 92.4, 3, "99% Mn 3p", "DFT's"], [58.2, 92.7, 2, "98% Mn 3p", "DFT's"], [89.8, 50.5, 2, "95% Mn 3s", "DFT's"], [283.0, 435.4, 8, "99% C 1s", "DFT's"], [525.4, 793.7, 8, "100% O 1s", "DFT's"]], "BEB_cross_section_Å²": {"8 eV": 0.129, "10 eV": 0.732, "12 eV": 1.33, "15 eV": 2.17, "20 eV": 4.91, "30 eV": 9.87, "50 eV": 14.6, "70 eV": 16.3, "100 eV": 16.8, "200 eV": 14.6, "500 eV": 9.29, "1000 eV": 5.84}, "its_peak": {"eV": 95, "Å²": 16.8}, "BEB_rate_coefficient_for_Maxwellian_electrons_m³_per_s": {"kT = 2 eV": 7.6e-16, "kT = 3 eV": 4.1e-15, "kT = 5 eV": 2.1e-14, "kT = 10 eV": 1e-13}, "agreement": "Its first level, at 7.10 eV, is 1% below ωB97M-V's vertical ionisation energy. Its peak is 23% above that on Hartree–Fock's levels, and its rate at kT = 3 eV is 31% above theirs."}, "in_ωB97M-V": {"dipole_moment_D": 0.01, "mean_polarisability_Å³": 15.9}, "atoms_in_ωB97X-D3(BJ)_Å": "Mn 0.000 0.000 0.000; C 0.800 -1.276 -1.100; O 1.296 -2.057 -1.765; C -0.753 1.271 1.139; O -1.205 2.045 1.841; C 0.810 1.361 -0.986; O 1.296 2.193 -1.593; C -0.855 -1.357 0.951; O -1.385 -2.186 1.526", "notes_on_the_results": {"doubts": ["ωB97M-V is 0.37 eV from CCSD(T) for the vertical ionisation energy, so the main value is unsure.", "CCSD(T) is unsure, since its triples move it by 0.66 eV for the vertical ionisation energy.", "The quartet of Mn(CO)4 lies too close to its doublet to be sure of its spin.", "In the reference determinant of B2GP-PLYP-D3(BJ), Mn(CO)4 is a mixture of spins (⟨S²⟩ is 1.08, against 0.75 for a pure doublet), which makes B2GP-PLYP-D3(BJ) less sure."]}, "run_times": ["ωB97X-D3(BJ) relaxations of a neutral species, with its vibrations, and its single points in four functionals and with spin–orbit coupling, and its ions at that structure, its Hartree–Fock orbitals and its dipole in small fields, in PySCF (9 atoms): 2,385 s on 8 vCPUs (AMD EPYC).", "ωB97X-D3(BJ) single points of a neutral and its cation, with the neutral's Hartree–Fock orbitals and G0W0 levels, in PySCF (9 atoms): 358 s on 8 vCPUs (AMD EPYC)."]}